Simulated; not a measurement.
{"material": "amorphous Sc₀.₉Zn₀.₁O₁.₄₅ on GaN", "family": "amorphous insulators on GaN and silicon carbide", "design": {"channel": "GaN", "host": "Sc", "guest": "Zn", "share": 0.1, "nitrogen": 0}, "what": "one cell of amorphous Sc₀.₉Zn₀.₁O₁.₄₅", "formula": "Sc40Zn4O64", "method": "Quenched from the melt with the learned potential PET-MAD, which also gave the vibrations, and relaxed with its cell in r²SCAN (our DFT code). The gap with vibrations is from one snapshot, so its difference from the gap at rest is noisy. A gap is at Γ. It passes over one filled level for every 20 anions, and up to as many empty ones that are spread over fewer than ten atoms. Our DFT code is version 0.2.0, and VASP is version 6.6.1, in our patched build r10. PET-MAD gives forces in two ways, as the gradient of its energy and by a quicker direct prediction, which needn't agree with it. This cell was quenched with the gradient, and the glasses in the method's own check against measurements with the direct forces. The optical permittivity is from r²SCAN in VASP.", "check_against_measurements": {"summary": "Barriers for holes were compared with 18 photoemission values from three groups, mostly of simple oxides on GaN. A change of insulator within one group's values was 0.63 eV off, against 1.03 eV for predicting no change, but among the metal oxides alone it was hardly better than predicting no change. Barriers for electrons failed the same check (1.6 eV off, no better than no change), and oxynitrides, the interface's own dipole and the other properties are unchecked.", "properties": {"barrier for holes": {"bar": "missed, with an error in a change of 0.63 eV, where 0.5 was allowed and predicting no change gives 1.03", "least_change_taken_as_resolved": "0.65 eV"}}, "failed": {"barrier for electrons": "an error in a change of 1.63 eV, against a bar of 0.50 and 1.60 for predicting no change"}}, "known_limit": "Against 12 measured cases on GaN and SiC, ten of this method's conduction edges were within about 0.8 eV, as often high as low. MgO's was about 3 eV too low, and that of an oxide of Al and Ti 1.5 eV too high. So a change in the barrier for electrons between insulators was no better than predicting none.", "caveats": ["By our own rule, a cell is partly crystallised if its cations' strongest Bragg peak is over half a perfect crystal's. Glassy ones have 0.15 to 0.4 of it, and some lie between.", "The hybrid's gaps of these glasses can miss those of real films by about 2 eV either way. Silica's is 9.9 eV against a measured 8.9 (Afanas'ev and Stesmans, 2000), and MgO's barriers on GaN are 2.3 eV for holes and 0.1 for electrons, against a measured 1.2 and 2.8 (Supardan and colleagues, 2019)."], "quench_ps": 14.1, "partly_crystallised": false, "density_g_cm3": 3.847, "optical_permittivity_zz": 4.249, "gap_ev": {"r2scan": 4.248, "hse06": 5.395, "dielectric_dependent_pbe0": 6.004, "dielectric_dependent_pbe0_with_vibrations": 5.544}, "cations": {"Sc": {"anions_around": 5.975, "median_bond_angstrom": 2.107}, "Zn": {"anions_around": 4.0, "median_bond_angstrom": 2.001}}, "largest_force_left_ev_angstrom": 0.041, "structure_from_learned_potential": {"lattice_angstrom": [[11.016, 0.0, 0.0], [0.0, 11.016, 0.0], [0.0, 0.0, 11.016]], "sites_fractional": [["O", 0.2877, 0.4576, 0.5142], ["Sc", 0.7174, 0.0506, 0.9087], ["O", 0.4027, 0.8584, 0.2918], ["O", 0.5046, 0.306, 0.082], ["Sc", 0.6828, 0.2438, 0.6881], ["Sc", 0.232, 0.3407, 0.7382], ["O", 0.7861, 0.4442, 0.1317], ["O", 0.7999, 0.9393, 0.241], ["Sc", 0.4401, 0.7069, 0.1944], ["O", 0.5775, 0.4811, 0.5574], ["O", 0.0965, 0.5174, 0.3549], ["Sc", 0.2534, 0.6356, 0.4638], ["Sc", 0.4872, 0.8584, 0.4565], ["O", 0.8993, 0.6609, 0.7756], ["O", 0.599, 0.9462, 0.0065], ["O", 0.2184, 0.7581, 0.8261], ["Sc", 0.4383, 0.0936, 0.6964], ["Sc", 0.2264, 0.0825, 0.4989], ["O", 0.2674, 0.1659, 0.6653], ["O", 0.6405, 0.3926, 0.7973], ["O", 0.8979, 0.4198, 0.8744], ["O", 0.4552, 0.5008, 0.9151], ["O", 0.4102, 0.37, 0.7109], ["O", 0.5454, 0.556, 0.1807], ["O", 0.8203, 0.3527, 0.6403], ["Sc", 0.1327, 0.8614, 0.9586], ["Sc", 0.5723, 0.7862, 0.8615], ["O", 0.7848, 0.6129, 0.3325], ["O", 0.0064, 0.1361, 0.6176], ["O", 0.0664, 0.4001, 0.6608], ["O", 0.5389, 0.1984, 0.5701], ["O", 0.235, 0.9988, 0.881], ["O", 0.8114, 0.1388, 0.7714], ["Sc", 0.2418, 0.3926, 0.3502], ["Sc", 0.8706, 0.812, 0.8961], ["Sc", 0.7295, 0.4807, 0.4516], ["Zn", 0.8763, 0.3179, 0.0158], ["O", 0.6415, 0.7647, 0.5157], ["O", 0.5812, 0.1343, 0.2314], ["O", 0.9387, 0.1858, 0.2732], ["Sc", 0.9376, 0.47, 0.2512], ["O", 0.8524, 0.9633, 0.9935], ["Sc", 0.9224, 0.5705, 0.0027], ["Sc", 0.2337, 0.9164, 0.2562], ["O", 0.6721, 0.3248, 0.3547], ["O", 0.1712, 0.9309, 0.6127], ["O", 0.267, 0.5401, 0.0811], ["O", 0.7801, 0.1398, 0.5142], ["Sc", 0.8956, 0.0517, 0.1428], ["Sc", 0.0031, 0.5076, 0.5302], ["O", 0.2257, 0.2734, 0.1583], ["Sc", 0.215, 0.1361, 0.9959], ["Sc", 0.5172, 0.5323, 0.7321], ["Sc", 0.4884, 0.3188, 0.8906], ["O", 0.9742, 0.6256, 0.1714], ["O", 0.9009, 0.399, 0.4186], ["Sc", 0.9364, 0.2232, 0.4557], ["Sc", 0.1524, 0.6496, 0.2101], ["O", 0.0116, 0.9131, 0.8202], ["Sc", 0.6655, 0.2992, 0.1748], ["O", 0.3699, 0.7408, 0.5415], ["O", 0.187, 0.505, 0.8489], ["Sc", 0.1812, 0.4012, 0.0088], ["Sc", 0.7077, 0.623, 0.1661], ["O", 0.8761, 0.8651, 0.5331], ["O", 0.6191, 0.7734, 0.2366], ["O", 0.0953, 0.9984, 0.386], ["Sc", 0.7666, 0.7454, 0.6448], ["Sc", 0.9534, 0.2774, 0.7476], ["O", 0.4577, 0.9266, 0.7917], ["O", 0.086, 0.2107, 0.8593], ["Sc", 0.3301, 0.6357, 0.9192], ["O", 0.4452, 0.7554, 0.0091], ["O", 0.397, 0.983, 0.558], ["O", 0.018, 0.4062, 0.0867], ["Sc", 0.7889, 0.5024, 0.7489], ["Sc", 0.6314, 0.1477, 0.4152], ["Sc", 0.4027, 0.1874, 0.2088], ["Sc", 0.06, 0.8501, 0.494], ["Sc", 0.7501, 0.815, 0.3784], ["Sc", 0.6209, 0.9535, 0.1935], ["O", 0.0911, 0.0378, 0.1134], ["O", 0.2933, 0.0852, 0.3226], ["O", 0.1349, 0.2522, 0.4194], ["Zn", 0.432, 0.4647, 0.0959], ["Sc", 0.0837, 0.6435, 0.774], ["O", 0.0304, 0.7068, 0.9536], ["O", 0.6222, 0.965, 0.3923], ["Sc", 0.1096, 0.0471, 0.7496], ["O", 0.3537, 0.0565, 0.0875], ["O", 0.5644, 0.1589, 0.8214], ["O", 0.7757, 0.1847, 0.0582], ["O", 0.3014, 0.2848, 0.9149], ["Sc", 0.1184, 0.1557, 0.2631], ["Zn", 0.4204, 0.9478, 0.9723], ["O", 0.0992, 0.6659, 0.5837], ["O", 0.7304, 0.8769, 0.7875], ["O", 0.2157, 0.7971, 0.1159], ["Sc", 0.3295, 0.8325, 0.6916], ["O", 0.3193, 0.598, 0.2979], ["O", 0.4039, 0.3105, 0.3514], ["Sc", 0.4496, 0.3631, 0.5229], ["Zn", 0.8566, 0.024, 0.627], ["O", 0.7758, 0.6818, 0.0033], ["O", 0.1539, 0.77, 0.3566], ["O", 0.8339, 0.58, 0.5736], ["O", 0.432, 0.6901, 0.7714], ["O", 0.6605, 0.643, 0.7618]]}, "structure_after_r2scan": {"lattice_angstrom": [[11.241, 0.135, 0.099], [0.135, 10.873, 0.148], [0.099, 0.148, 10.896]], "sites_fractional": [["O", 0.2839, 0.4513, 0.5236], ["Sc", 0.7167, 0.0614, 0.9172], ["O", 0.3988, 0.8506, 0.2965], ["O", 0.4986, 0.3046, 0.0788], ["Sc", 0.6818, 0.2458, 0.6878], ["Sc", 0.2367, 0.3543, 0.7173], ["O", 0.7899, 0.4437, 0.1354], ["O", 0.7993, 0.9375, 0.2432], ["Sc", 0.4446, 0.7018, 0.1997], ["O", 0.578, 0.4871, 0.5532], ["O", 0.0961, 0.5169, 0.3556], ["Sc", 0.2526, 0.6381, 0.4664], ["Sc", 0.4877, 0.8536, 0.4585], ["O", 0.9001, 0.656, 0.7841], ["O", 0.6021, 0.9453, 0.0081], ["O", 0.219, 0.761, 0.8255], ["Sc", 0.4372, 0.0999, 0.6956], ["Sc", 0.2289, 0.083, 0.4958], ["O", 0.2664, 0.1712, 0.6587], ["O", 0.6371, 0.3947, 0.7976], ["O", 0.893, 0.414, 0.8778], ["O", 0.4479, 0.5009, 0.912], ["O", 0.4169, 0.3717, 0.7049], ["O", 0.5492, 0.5432, 0.1801], ["O", 0.8167, 0.3553, 0.6402], ["Sc", 0.129, 0.8641, 0.9609], ["Sc", 0.5762, 0.789, 0.8624], ["O", 0.7858, 0.6121, 0.3321], ["O", 0.0012, 0.1343, 0.6194], ["O", 0.0627, 0.3972, 0.6578], ["O", 0.5418, 0.1998, 0.5685], ["O", 0.233, 0.9961, 0.8761], ["O", 0.8091, 0.1426, 0.776], ["Sc", 0.2401, 0.3916, 0.3559], ["Sc", 0.8715, 0.8174, 0.897], ["Sc", 0.7347, 0.4784, 0.4578], ["Zn", 0.8795, 0.3138, 0.0268], ["O", 0.6432, 0.764, 0.5221], ["O", 0.58, 0.1371, 0.2322], ["O", 0.9404, 0.1898, 0.269], ["Sc", 0.941, 0.4652, 0.2499], ["O", 0.8558, 0.9681, 0.9947], ["Sc", 0.9231, 0.5708, 0.9983], ["Sc", 0.2359, 0.916, 0.25], ["O", 0.6681, 0.3268, 0.3588], ["O", 0.1745, 0.9315, 0.6079], ["O", 0.2635, 0.5375, 0.0802], ["O", 0.7806, 0.1359, 0.5159], ["Sc", 0.8979, 0.0509, 0.1455], ["Sc", 0.0005, 0.5106, 0.5294], ["O", 0.2271, 0.269, 0.1502], ["Sc", 0.2141, 0.1345, 0.9899], ["Sc", 0.5189, 0.5378, 0.729], ["Sc", 0.4822, 0.3183, 0.8872], ["O", 0.9796, 0.6217, 0.1683], ["O", 0.9032, 0.397, 0.421], ["Sc", 0.9363, 0.2171, 0.456], ["Sc", 0.1524, 0.6472, 0.2092], ["O", 0.0107, 0.9104, 0.8109], ["Sc", 0.6554, 0.3091, 0.1772], ["O", 0.3678, 0.7367, 0.5459], ["O", 0.187, 0.5089, 0.8398], ["Sc", 0.1829, 0.4015, 0.0015], ["Sc", 0.7065, 0.6198, 0.1664], ["O", 0.8771, 0.8632, 0.5317], ["O", 0.616, 0.7696, 0.2406], ["O", 0.0942, 0.0029, 0.3839], ["Sc", 0.7702, 0.7475, 0.6478], ["Sc", 0.9518, 0.2766, 0.7514], ["O", 0.4591, 0.9323, 0.7955], ["O", 0.0782, 0.2012, 0.8638], ["Sc", 0.3309, 0.6431, 0.9217], ["O", 0.4506, 0.7524, 0.0137], ["O", 0.4002, 0.9837, 0.5605], ["O", 0.0203, 0.4019, 0.0824], ["Sc", 0.786, 0.501, 0.7544], ["Sc", 0.6349, 0.1436, 0.4166], ["Sc", 0.4008, 0.1848, 0.2055], ["Sc", 0.0595, 0.8542, 0.4934], ["Sc", 0.7504, 0.8088, 0.3803], ["Sc", 0.6251, 0.9544, 0.1946], ["O", 0.0929, 0.0333, 0.1127], ["O", 0.2916, 0.0822, 0.3196], ["O", 0.1329, 0.2506, 0.4166], ["Zn", 0.4274, 0.4663, 0.0969], ["Sc", 0.0841, 0.6544, 0.7731], ["O", 0.0306, 0.7112, 0.955], ["O", 0.6189, 0.9609, 0.3908], ["Sc", 0.1097, 0.0478, 0.7464], ["O", 0.3507, 0.0501, 0.0881], ["O", 0.5645, 0.1593, 0.8207], ["O", 0.7709, 0.1856, 0.0649], ["O", 0.2978, 0.2826, 0.9029], ["Sc", 0.1176, 0.1574, 0.2586], ["Zn", 0.4254, 0.9457, 0.976], ["O", 0.0961, 0.6681, 0.5812], ["O", 0.7346, 0.8816, 0.7855], ["O", 0.2197, 0.7941, 0.11], ["Sc", 0.3326, 0.8395, 0.6947], ["O", 0.3189, 0.5898, 0.3005], ["O", 0.4001, 0.3088, 0.3489], ["Sc", 0.4573, 0.3671, 0.5153], ["Zn", 0.8542, 0.0195, 0.6392], ["O", 0.7781, 0.6853, 0.0066], ["O", 0.1547, 0.7707, 0.3541], ["O", 0.8342, 0.583, 0.5759], ["O", 0.4371, 0.6987, 0.7751], ["O", 0.6606, 0.6449, 0.766]]}, "run_times": ["r²SCAN and HSE06 on the channel's crystal in our DFT code (4 atoms): 11 s on 16 vCPUs (Intel Xeon).", "melt and quench of the insulator on the channel with PET-MAD, 10 runs (292 atoms): 630 to 2,681 s each on 16 vCPUs (AMD EPYC, Intel Xeon).", "r²SCAN relaxation of the stack in our DFT code, 10 runs (382 atoms): 422 to 757 s each on 16 vCPUs (AMD EPYC, Intel Xeon).", "melt, quench and vibrations of the glass with PET-MAD, on its energy's gradient, 6 runs (108 atoms): 2,782 to 4,669 s each on 4 vCPUs (AMD EPYC).", "r²SCAN relaxation of the glass in our DFT code, 6 runs (108 atoms): 130 to 294 s each on 16 vCPUs (AMD EPYC, Intel Xeon).", "levels of the glass in our DFT code, once with HSE06 and twice with dielectric-dependent PBE0, 6 runs (108 atoms): 276 to 999 s each on 16 vCPUs (AMD EPYC, Intel Xeon)."]}